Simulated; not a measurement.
{"property": "how strain changes a hop's barrier", "host": "zinc-blende InP", "formula": "InP", "defect": "an interstitial Fe", "symbol": "Fe_i", "method": "Plane-wave PAW DFT, in a supercell of 256 sites with one k-point away from Γ, Gaussian smearing of 0.01 eV and no symmetry, at 0 K and without vibrations, dispersion or spin–orbit coupling. The starts are the lowest form and the highest saddle of the lowest path for long-range travel that a search with elastic bands had found in r²SCAN, without strain and with an older build. r²SCAN relaxed the atoms to 0.005 eV/Å without strain, and to 0.01 at each strain of the series. The saddle, to twice those forces, came from a minimum-mode search that tested its curvature and order once but not its ends, and was mostly followed by relaxations across that mode and our own Newton steps along it. HSE06 and PBEsol each moved the atoms again, without strain. Each method has its own lattice and elastic constants, and its cutoff's middle is 570 eV in r²SCAN, 390 eV in HSE06 and 390 eV in PBEsol. Each relaxed cell was searched for lower electronic states, with an open shell's net spin held. A strained one starts from the unstrained structure and magnetic order, so another form may come lower under strain. Dipoles come from the stress less the perfect supercell's, averaged over the defect's own symmetry. Charged formation energies have Kumagai and Oba's correction, with r²SCAN's static permittivity and its slope in the strain. Their dipoles take the band edge's own slope, in place of the program's estimated offset. A barrier is a plain difference of energies.", "known_error": "This kind missed its check against measurements. The main methods missed five measured migration volumes, all small, by 93% of their mean size on average. Only one was in a host with a gap, germanium, where r²SCAN has the right sign but over twice the size. No saddle's anisotropy was checked. A migration volume can depend on the supercell's size, mostly in oxides and Ge. In r²SCAN a larger supercell changed 13 of 77 migration volumes by over 10% and 0.5 Å³, with a median of 19% among those. Ten of them were among the 32 in oxides, and two among the five in Ge.", "definitions": "Strain and stress are positive in tension. The conventional cell's a lies along x and its b in the plane of x and y, and tensors are listed as xx, yy, zz, yz, xz and xy. The elastic dipole is minus the formation energy's slope in the strain, with the atoms' chemical potentials fixed. The relaxation volume is that energy's slope in the pressure, where 1 Å³ is 6.24 meV/GPa. It's the crystal's change of volume at a fixed number of sites. An atom's listed neighbours are only its nearest, and may leave out bonds that are over about a tenth longer. A charged defect's values depend on where its electrons go, and have the Fermi level tied to the valence band's top unless they name the conduction band. Where a strain splits either edge, dipoles and slopes take its mean. The barrier is the saddle's energy over the lowest form's, which needn't lie beside it, and leaves out the defect's formation. The migration dipole is the saddle's less the mean over the lowest form's orientations, and a positive migration volume means that pressure raises the barrier. Under biaxial strain the crystal is a film on the named plane with a free face, and under uniaxial stress a bar along the named direction with free sides, both by linear elasticity. Planes or directions that are alike in r²SCAN are listed apart where another method tells them apart. They may be alike only by chance. Otherwise that method's state has less symmetry, or a slight distortion was averaged away in r²SCAN, and then which of them is singled out is arbitrary. Slopes are for the printed orientation under each equivalent plane or direction. The series takes at each sign the one that lowers the energy most, as if the defect could turn, and does so for the form and the saddle separately, so it gives the easiest copy of this hop, which needn't be enough for long-range travel. The barrier's slopes hold only while a strain splits the lowest form's orientations by less than kT.", "notes": ["This charge needn't be the stable one at a given Fermi level.", "In HSE06 the program doubted the state or energy of the lowest form (changed_orbitals).", "The series has no value for the lowest form at any strain, since its run didn't start in the same electronic state."], "host_crystal": {"space_group": "F-43m", "a_b_c_Å": {"r²SCAN": [5.907, 5.907, 5.907], "HSE06": [5.902, 5.902, 5.902], "PBEsol": [5.878, 5.878, 5.878]}, "volume_per_atom_Å3": {"r²SCAN": 25.76, "HSE06": 25.7, "PBEsol": 25.39}, "bulk_modulus_GPa": {"r²SCAN": 68, "HSE06": 69, "PBEsol": 67}, "elastic_constants_in_r²SCAN_GPa": {"C11": 98, "C12": 53, "C44": 46}, "band_gap_eV": {"r²SCAN": 1.03, "HSE06": 1.36, "PBEsol": 0.57}, "gap_under_pressure_meV_per_GPa": {"r²SCAN": 85.4, "HSE06": 88.5, "PBEsol": 80.2}}, "lowest_form": {"charge": 2, "net_spin_μB": 4, "structure_in_r²SCAN": {"point_group_within_0.04_Å": "3m", "in_words": "One Fe lies between the sites, with 3 P at 2.41 Å, 1 P at 2.76 Å and 3 In at 2.98 Å. The largest moments, in μB, are 3.17 on Fe, 0.13 on P, 0.13 on P and 0.13 on P.", "nearest_atoms_Å": ["Fe 0.00 0.00 0.00", "P 1.28 1.59 1.28", "P 1.28 -1.28 -1.59", "P -1.59 -1.28 1.28", "P -1.59 1.59 -1.59", "In -0.14 0.14 2.97", "In -0.14 -2.97 -0.14", "In 2.97 0.14 -0.14"]}, "Bader_charges_and_volumes_in_r²SCAN": "Fe +0.76 e and 13.8 Å³; the perfect host's In +0.97 e and 21.6 Å³; the perfect host's P -0.97 e and 30.0 Å³", "elastic_dipole_eV": {"r²SCAN": [6.0, 6.0, 6.0, -0.9, 0.9, -0.9], "HSE06": [6.4, 6.9, 6.4, 0.0, 0.1, 0.0], "PBEsol": [5.5, 4.3, 4.3, -0.3, 0.0, 0.0]}, "relaxation_volume_Å3": {"r²SCAN": 14.0, "HSE06": 15.1, "PBEsol": 11.2}, "relaxation_volume_with_the_Fermi_level_at_the_conduction_band_Å3": {"r²SCAN": 41.4, "HSE06": 43.5, "PBEsol": 36.9}}, "saddle": {"charge": 2, "net_spin_μB": 4, "structure_in_r²SCAN": {"point_group_within_0.04_Å": "mm2", "in_words": "One Fe lies between the sites, with 1 P at 2.37 Å, 2 In at 2.67 Å and 2 In at 2.98 Å. The host's other largest moves are In by 0.36 Å and In by 0.36 Å. The largest moments, in μB, are 3.25 on Fe and 0.16 on P.", "nearest_atoms_Å": ["Fe 0.00 0.00 0.00", "P 0.00 2.37 0.00", "In 1.72 1.11 -1.72", "In -1.72 1.11 1.72", "In 1.52 -2.06 1.52", "In -1.52 -2.06 -1.52"]}, "Bader_charges_and_volumes_in_r²SCAN": "Fe +0.78 e and 13.8 Å³", "elastic_dipole_eV": {"r²SCAN": [4.7, 4.7, 4.7, 0.0, -1.1, 0.0], "HSE06": [4.9, 3.8, 4.9, 0.0, -0.8, 0.0], "PBEsol": [3.6, 4.6, 3.6, 0.0, -1.1, 0.0]}, "relaxation_volume_Å3": {"r²SCAN": 11.1, "HSE06": 10.4, "PBEsol": 9.4}, "relaxation_volume_with_the_Fermi_level_at_the_conduction_band_Å3": {"r²SCAN": 38.4, "HSE06": 38.8, "PBEsol": 35.1}}, "hop": {"largest_moves_between_its_ends": "Fe by (-3.0, 0.0, -3.0) Å", "barrier_eV": {"r²SCAN": 0.91, "HSE06": 0.89, "PBEsol": 0.86}, "migration_dipole_eV": {"r²SCAN": [-1.3, -1.3, -1.3, 0.0, -1.1, 0.0], "HSE06": [-1.7, -2.7, -1.7, 0.0, -0.8, 0.0], "PBEsol": [-1.1, -0.1, -1.1, 0.0, -1.1, 0.0]}, "migration_volume_Å3": {"r²SCAN": -3.0, "HSE06": -4.7, "PBEsol": -1.8}, "slopes_of_the_barrier": {"meV_per_%_of_biaxial_strain": {"(0 0 1), (1 0 0)": {"r²SCAN": 12, "HSE06": 26, "PBEsol": 0}, "(0 1 0)": {"r²SCAN": 11, "HSE06": 5, "PBEsol": 20}}, "meV_per_%_of_strain_under_uniaxial_stress": {"[1 1 0], [1 -1 0], [0 1 1], [0 1 -1]": {"r²SCAN": 6, "HSE06": 13, "PBEsol": 0}, "[1 0 -1]": {"r²SCAN": -6, "HSE06": -6, "PBEsol": -1}, "[1 0 1]": {"r²SCAN": 17, "HSE06": 10, "PBEsol": 21}}}, "classical_rates_with_an_assumed_prefactor_of_1e13_per_s": {"at_400_°C": {"log10_of_hops_per_s": {"r²SCAN": 6.2, "HSE06": 6.4, "PBEsol": 6.6}, "factor_at_1_GPa_of_pressure": {"r²SCAN": 1.4, "HSE06": 1.7, "PBEsol": 1.2}, "range_of_the_methods_in_decades": 0.4}}}, "agreement_of_the_methods": "Each of the defect's volumes and slopes has 3 methods. Of the 9 that aren't close to zero, they differ on the sign of 2 (the biaxial slope for the barrier on (0 0 1) and the uniaxial slope for the barrier on [1 1 0]), and their range is a median 51% of the largest size.", "series_in_r²SCAN": {"hydrostatic_pressure": {"volume_change_%": [-1.5, 0.0, 1.5], "pressure_GPa": [1.06, 0.0, -0.99], "lowest_form": {"mean_distance_from_Fe_to_its_3_nearest_P_Å": [null, 2.408, null]}, "saddle": {"mean_distance_from_Fe_to_its_1_nearest_P_Å": [2.38, 2.372, 2.362]}, "barrier_eV": [null, 0.911, null]}, "biaxial_strain_on_(0 0 1)_unless_another_is_named": {"strain_%": [-2.0, -1.0, 0.0, 1.0, 2.0], "stress_GPa": [-1.98, -0.96, 0.0, 0.9, 1.75], "volume_change_per_unit_strain": 0.91, "lowest_form": {"mean_distance_from_Fe_to_its_3_nearest_P_Å": [null, null, 2.408, null, null]}, "saddle": {"plane": ["(0 0 1)", "(0 0 1)", null, "(0 1 0)", "(0 1 0)"], "mean_distance_from_Fe_to_its_1_nearest_P_Å": [2.389, 2.379, 2.372, 2.378, 2.411]}, "barrier_eV": [null, null, 0.911, null, null]}, "uniaxial_stress_along_[1 1 0]_unless_another_is_named": {"strain_%": [-1.0, 0.0, 1.0], "stress_GPa": [-0.94, 0.0, 0.91], "volume_change_per_unit_strain": 0.45, "lowest_form": {"mean_distance_from_Fe_to_its_3_nearest_P_Å": [null, 2.408, null]}, "saddle": {"direction": ["[1 0 1]", null, "[1 0 -1]"], "mean_distance_from_Fe_to_its_1_nearest_P_Å": [2.367, 2.372, 2.366]}, "barrier_eV": [null, 0.911, null]}}, "run_times": ["r²SCAN relaxation and search for lower states of the perfect supercell, in the DFT code (256 atoms): 238 s on 32 vCPUs (AMD EPYC).", "r²SCAN relaxation and search for lower states, in the DFT code (257 atoms): 1,967 s on 32 vCPUs (Intel Xeon 6975P-C).", "r²SCAN relaxations and searches for lower states under strain of the perfect supercell, in the DFT code, 7 runs (256 atoms): 348 to 792 s each on 32 vCPUs (AMD EPYC).", "r²SCAN relaxations and searches for lower states under strain, in the DFT code (257 atoms): 25,572 s on 32 vCPUs (AMD EPYC).", "r²SCAN saddle search and search for lower states, in the DFT code (257 atoms): 8,986 s on 32 vCPUs (AMD EPYC 9755).", "r²SCAN saddle searches and searches for lower states under strain, in the DFT code (257 atoms): 6,713 s on 32 vCPUs (Intel Xeon 6975P-C).", "HSE06 relaxation and search for lower states of the perfect supercell, in the DFT code (256 atoms): 72 s on one H200.", "HSE06 relaxation and search for lower states, in the DFT code (257 atoms): 328 s on one H100.", "HSE06 saddle search and search for lower states, in the DFT code (257 atoms): 187 s on one H100.", "PBEsol relaxation and search for lower states of the perfect supercell, in the DFT code (256 atoms): 129 s on 32 vCPUs (AMD EPYC).", "PBEsol relaxation and search for lower states, in the DFT code (257 atoms): 2,071 s on 32 vCPUs (AMD EPYC 9755).", "PBEsol saddle search and search for lower states, in the DFT code (257 atoms): 673 s on 32 vCPUs (AMD EPYC 9755)."]}